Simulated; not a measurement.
{"property": "migration barrier of a dopant or an impurity", "host": "AlAs", "host_structure": "zinc-blende", "guest": "H", "defect": "interstitial H", "charge": 1, "unpaired_electrons": 0, "choice_of_charge": "A rough first look in r²SCAN tried the charges +1 and −1. This one was taken as the lowest of those over part of the gap. It needn't be the stable one at a given Fermi level.", "definition": "The highest point of the lowest path that was found on which the guest can travel without end in at least one direction, counted from the defect's lowest form (a form is a relaxed local minimum), at a fixed charge and spin. As for diffusion in equilibrium, the path needn't pass through that form, though a guest that starts there has to get out of it first. The guest may take a host atom's site while that atom stays beside it (within 3.3 Å for the lowest form, unless the path has a lower one, and about 4.7 Å on the way, or 0.3 Å more in the larger cell). It leaves out the energy to form the defect, and any trapping at others.", "method": "Plane-wave PAW DFT in our DFT code, on the host's r²SCAN lattice, with the supercell fixed and all atoms free. Forms were relaxed from many starts and joined by climbing-image elastic bands, in r²SCAN at 420 eV, in 64 sites with 2×2×2 k-points. The search then went on from its low forms and hops in 216 sites with one mean-value k-point. In all it took 49 relaxations and 21 bands in r²SCAN. r²SCAN's barrier is from single points on the deciding structures, at 520 eV with 2×2×2 k-points. HSE06's adds to each of those the change from r²SCAN to HSE06 in the 64-site cell, where both relaxed the forms and the bands. HSE06 had no search of its own. The barrier has no spin polarisation. Single points at 420 eV, with the searches' k-points, then tested the lowest form and the highest saddle against r²SCAN's triplet and, if that lay under 2.5 eV above, against a start with opposite spins. Warnings about magnetism can come from those. A charged cell has a uniform background, and no correction, which would nearly cancel in a barrier. There is no zero-point, thermal, spin–orbit or added dispersion term.", "known_errors": "Against measured barriers of interstitials, r²SCAN missed 13 in covalent semiconductors, mostly silicon, by 0.11 eV on average (at worst 0.75 too low); 5 of H, Li and He in TiO₂, SnO₂ and In₂O₃ by 0.42 eV on average (at worst 1.15 too low); and 10 loosely measured ones, most in nitrides, by 0.43 eV on average (at worst 1.15 too low). HSE06 did about as well. None was of a halogen or in HfO₂, ZrO₂ or Al₂O₃, and a measured barrier can include trapping or be along a harder direction. The search can miss a lower form or path. A second one, with other random starts and twice the effort, moved 3 of 97 barriers by over 0.1 eV. VASP, on the same structures, came within 0.02 eV of 18 r²SCAN barriers of closed-shell defects in hosts with a gap, on average, and 0.11 at worst.", "migration_barrier_eV": {"r2SCAN": 0.5, "HSE06": 0.55}, "r2SCAN_barrier_is_for_travel": "in all three dimensions", "directions": {"about": "These are r²SCAN's as relaxed, and those by extent count from form A. Directions and planes are in the conventional cell, and stand for their equivalents, which together may span more dimensions than one path does. All but the lowest had a lighter search, and so are upper bounds.", "r2SCAN_barriers_by_extent_of_travel_eV": {"in all three dimensions": 0.49}}, "path": {"about": "Structures and energies here are r²SCAN's as relaxed, before the final single points, and energies count from form A. A letter stands for all of a form's copies by symmetry, and a hop may be taken either way. Up to five of the lowest forms are listed, with those on the path. Other atoms than those named may lie well off their sites.", "forms": {"A": {"r2SCAN_energy_eV": 0.0, "is": "H between the sites. Nearest to the guest are 1 As at 1.54 Å and 1 Al at 1.83 Å."}}, "hops": [{"hop": 1, "between": ["A", "A"], "largest_moves": "H by 2.1 Å", "r2SCAN_energies_along_it_eV": [0.0, 0.03, 0.2, 0.49, 0.21, 0.02, 0.0], "is_the_highest": true}, {"hop": 2, "between": ["A", "A"], "largest_moves": "H by 1.9 Å", "r2SCAN_energies_along_it_eV": [0.0, 0.02, 0.14, 0.32, 0.15, 0.02, 0.0]}], "a_sequence_of_hops_that_repeats": [1, 2], "at_the_highest_saddle": "Nearest to the guest are 1 Al at 1.78 Å and 2 As at 1.94 Å."}, "r2SCAN_as_relaxed_by_sites_in_the_supercell_eV": {"64": 0.5, "216": 0.49, "64, for the larger cell's form and saddle": 0.5}, "structures": {"about": "The cells are the host's r²SCAN ones. The atoms are those within 4.5 Å of the guest, in Å from it, as r²SCAN relaxed them. The saddle needn't lie beside the lowest form.", "space_group": "F-43m (216)", "conventional_cell_ang": [[5.678, 0.0, 0.0], [0.0, 5.678, 0.0], [0.0, 0.0, 5.678]], "supercell_ang": [[0.0, 0.0, 17.034], [17.034, 0.0, 0.0], [0.0, 17.034, 0.0]], "lowest_form": ["H 0.00 0.00 0.00", "As 0.85 -0.91 0.90", "Al -1.10 1.03 -1.04", "Al 2.13 0.79 2.18", "Al 2.13 -2.19 -0.80", "As 0.64 2.21 -2.22", "Al -0.86 -2.18 2.18", "As -2.27 2.21 0.70", "As -2.27 -0.71 -2.21", "As 3.46 2.17 0.67", "As 3.46 -0.67 -2.17", "As 0.61 2.17 3.52", "As 0.61 -3.52 -2.17", "Al 2.04 3.61 -0.73", "Al 2.04 0.73 -3.61", "As -2.23 -0.67 3.52", "As -2.23 -3.52 0.66", "Al -0.79 3.61 2.10", "Al -0.79 -2.10 -3.61", "Al -3.67 0.72 2.10", "Al -3.67 -2.10 -0.73"], "highest_saddle": ["H 0.00 0.00 0.00", "Al 0.00 -1.78 0.00", "As 1.37 -0.07 -1.37", "As -1.37 -0.06 1.37", "Al -0.04 1.34 -2.87", "Al 2.87 1.34 0.04", "Al -2.87 1.34 -0.04", "Al 0.04 1.34 2.87", "As -1.43 2.76 -1.43", "As 1.43 2.76 1.43", "As -1.47 -3.00 -1.47", "As 1.47 -3.00 1.47", "Al 0.00 4.17 0.00", "Al 2.83 -1.58 -2.83", "Al -2.83 -1.58 2.83", "Al -2.86 -1.51 -2.86", "Al 2.86 -1.51 2.86"]}, "warnings_in_any_run_including_those_set_aside": {"cutoff_below_recommended": "The cutoff of 420 eV is below the recommended 500 eV.", "lost_moment": "An atom or the cell lost its initial magnetic moment."}, "run_times": ["a first look at one charge, with several r²SCAN relaxations side by side, in our DFT code (65 atoms): 567 s on 16 vCPUs (AMD EPYC).", "a stretch of the search, which is many r²SCAN relaxations and elastic bands, in our DFT code, 2 runs (65 to 217 atoms): 3,100 to 6,140 s each on 16 vCPUs (AMD EPYC).", "r²SCAN single point, in our DFT code, 2 runs (65 atoms): 51 to 54 s each on 16 vCPUs (AMD EPYC).", "r²SCAN single point, at the higher cutoff and on the finer mesh, in our DFT code, 3 runs (217 atoms): 334 to 387 s each on 16 vCPUs (AMD EPYC).", "relaxations in r²SCAN and then in HSE06, in our DFT code (65 atoms): 175 s on 16 vCPUs (AMD EPYC).", "elastic bands in r²SCAN and then in HSE06, with their ends' relaxations, in our DFT code, 2 runs (65 atoms): 872 to 889 s each on 16 vCPUs (AMD EPYC).", "HSE06 single point, in our DFT code (65 atoms): 153 s on 16 vCPUs (AMD EPYC).", "r²SCAN single points that test a closed shell against spin-polarised states, in our DFT code (217 atoms): 782 s on 16 vCPUs (AMD EPYC).", "r²SCAN and HSE06 single points that test a closed shell against spin-polarised states, in our DFT code, 2 runs (65 atoms): 950 to 1,180 s each on 16 vCPUs (AMD EPYC)."]}